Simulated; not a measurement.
{"material": "P6₃/mmc Cd(0001) on Cmce Ga(100)", "family": "joints between two conductors", "design": {"substrate": "Ga", "film": "Cd", "fit": 1}, "method": "One abrupt interface between two stoichiometric slabs in vacuum, at 0 K, with the film strained to the substrate. Indices are on the axes of each space group's standard setting. Each crystal was relaxed beforehand in r²SCAN+rVV10 in VASP. The learned potential PET-MAD ranked its faces and endings, and with D3 chose the arrangement, and but for magnetic metals and some other magnets set the film's thinning and inner displacements and each slab's far face, which DFT holds as they are. r²SCAN+rVV10 in our DFT code (PAW, 480 eV, dipole correction) relaxed up to 6 Å on each side of the interface, and the same atoms of each slab alone, for up to three pairs of endings. The values are those of the pair with the highest work of separation less the cost of its two cuts, which is the potential's less what the bare slabs gain in DFT.", "check_against_measurements": {"summary": "The works were compared with published values for 30 pairs. The 6 pairs of solid elements, whose values rest on estimated surface energies, were 0.27 J/m² off (root mean square), but the 24 of a metal on a carbide, nitride or boride, mostly measured as liquid drops and then raised by 28% (the median by which the solid metals' calculated surface energies exceed their liquids' measured surface tensions), were 1.3 J/m² too high on average, and their differences hardly beat predicting none (1.15 against 1.26 J/m²). The work functions of 41 faces, nearly all of elements, were 0.31 eV off, and 0.11 eV too low on average. Works between other compounds, and the distance, are unchecked. About a fifth of the library was added after this comparison: most of its magnets, ordered alloys and semimetals, every crystal of over 24 atoms, and those with Pr, Nd or a noble gas.", "properties": {"work of separation": {"bar": "missed, with an error in a change of 1.18 J/m², against a bar of 0.45 and 1.44 for predicting no change", "least_change_taken_as_resolved": "1.45 J/m²"}, "contact potential": {"bar": "missed, with an error in a change of 0.41 eV, against a bar of 0.30 and 0.82 for predicting no change", "least_change_taken_as_resolved": "0.45 eV"}}}, "warnings": ["Nothing tests how far the two crystals would react in time, or whether this interface could be grown. Other faces, endings or oxygen contents can give very different values."], "substrate": {"formula": "Ga", "space_group": "Cmce", "lattice_lengths_A": [4.465, 7.564, 4.483], "face": "(100)", "cells_in_the_ending": 1, "outer_planes_before_relaxing": "Ga₄, Ga₄ at 2.2 Å", "bare_work_function_eV": 4.47}, "film": {"formula": "Cd", "space_group": "P6_3/mmc", "lattice_lengths_A": [2.981, 2.981, 5.549], "face": "(0001)", "cells_in_the_ending": 1, "outer_planes_before_relaxing": "Cd, Cd at 2.8 Å", "note": "The lattice lengths are the unstrained crystal's, and the bare levels the strained film's.", "bare_work_function_eV": 3.93}, "fit": "9 cells of Cd(0001) on 2 of Ga(100), with [2-1-10] along [01-1], in 67.8 Å² and 93 atoms; the film is strained by +0.3% and −2.3% in the plane and +2.6% along its normal", "values": {"work_of_separation_J_per_m2": 1.04, "shortest_distance_across_A": 2.81, "contact_potential_eV": -0.54}, "standard_errors": {}, "definitions": {"work_of_separation_J_per_m2": "The energy to part the interface into two relaxed slabs, with the film still strained.", "shortest_distance_across_A": "The shortest distance between an atom of the substrate and one of the film.", "contact_potential_eV": "The film's work function less the substrate's, on the bare faces that join."}, "search": ["the learned potential PET-MAD, with D3's dispersion, relaxed 32 placings, and has a work of separation of 1.02 J/m² for this one", "Ga ends, before relaxing and in one cell of its face, in Ga₄, Ga₄ at 2.2 Å", "Cd ends, before relaxing and in one cell of its face, in Cd, Cd at 2.8 Å"], "other_endings": [], "bonding": "shortest distance across 2.81 Å (Cd–Ga, the film's atom first); contacts within 1.17 times their covalent radii and 0.7 Å of both atoms' shortest: Cd–Ga 14.7 per nm² at 2.81–3.09 Å", "structure": {"cell_A": [[4.483, 7.564, 0.0], [-4.483, 7.564, 0.0], [0.0, 0.0, 38.4]], "symbols": "Ga Ga Ga Ga Ga Ga Ga Ga Ga Ga Ga Ga Ga Ga Ga Ga Ga Ga Ga Ga Ga Ga Ga Ga Ga Ga Ga Ga Ga Ga Ga Ga Ga Ga Ga Ga Ga Ga Ga Ga Ga Ga Ga Ga Ga Ga Ga Ga Cd Cd Cd Cd Cd Cd Cd Cd Cd Cd Cd Cd Cd Cd Cd Cd Cd Cd Cd Cd Cd Cd Cd Cd Cd Cd Cd Cd Cd Cd Cd Cd Cd Cd Cd Cd Cd Cd Cd Cd Cd Cd Cd Cd Cd", "substrate_atoms": 48, "positions_from_the_learned_potential_A": [[-2.46, 8.81, 6.6], [2.46, 6.3, 6.6], [-0.22, 10.09, 6.6], [0.22, 5.03, 6.6], [1.79, 4.94, 8.86], [-1.79, 10.19, 8.85], [-0.44, 13.97, 8.85], [0.45, 1.16, 8.85], [-2.62, 8.74, 11.07], [2.62, 6.38, 11.07], [-0.38, 10.17, 11.07], [0.38, 4.96, 11.07], [1.91, 4.97, 13.28], [-1.91, 10.16, 13.28], [-0.34, 13.94, 13.28], [0.33, 1.18, 13.27], [-2.65, 8.73, 15.48], [2.64, 6.39, 15.51], [-0.43, 10.19, 15.51], [0.44, 4.93, 15.49], [1.95, 5.05, 17.85], [-1.98, 10.12, 17.77], [-0.26, 13.9, 17.7], [0.31, 1.21, 17.65], [2.02, 8.81, 6.6], [-2.02, 6.3, 6.6], [-0.22, 2.52, 6.6], [0.22, 12.6, 6.6], [-2.69, 4.94, 8.86], [2.69, 10.19, 8.85], [-0.44, 6.41, 8.85], [0.45, 8.72, 8.85], [1.86, 8.74, 11.07], [-1.86, 6.38, 11.07], [-0.38, 2.6, 11.07], [0.38, 12.53, 11.07], [-2.58, 4.96, 13.27], [2.57, 10.15, 13.27], [-0.33, 6.38, 13.27], [0.33, 8.76, 13.28], [1.81, 8.73, 15.48], [-1.81, 6.39, 15.47], [-0.43, 2.61, 15.48], [0.41, 12.52, 15.49], [-2.52, 4.96, 17.67], [2.57, 10.08, 17.76], [-0.31, 6.35, 17.66], [0.28, 8.79, 17.7], [0.29, 11.26, 31.8], [0.29, 12.92, 28.95], [0.29, 11.25, 26.13], [0.29, 12.93, 23.33], [0.29, 11.27, 20.68], [-2.7, 6.22, 31.8], [-2.7, 7.88, 28.95], [-2.7, 6.21, 26.13], [-2.68, 7.86, 23.25], [-2.71, 6.24, 20.19], [-1.21, 8.74, 31.8], [-1.2, 10.4, 28.95], [-1.2, 8.73, 26.13], [-1.21, 10.38, 23.36], [-1.21, 8.75, 20.3], [1.78, 8.74, 31.8], [1.78, 10.4, 28.95], [1.78, 8.73, 26.13], [1.78, 10.38, 23.33], [1.79, 8.75, 20.24], [-1.21, 3.7, 31.8], [-1.2, 5.36, 28.95], [-1.2, 3.69, 26.13], [-1.21, 5.35, 23.29], [-1.21, 3.7, 20.54], [0.29, 6.22, 31.8], [0.29, 7.88, 28.95], [0.29, 6.21, 26.13], [0.29, 7.88, 23.23], [0.29, 6.22, 20.48], [3.27, 6.22, 31.8], [3.28, 7.88, 28.95], [3.28, 6.21, 26.13], [3.27, 7.87, 23.28], [3.25, 6.21, 20.43], [0.29, 1.17, 31.8], [0.29, 2.84, 28.95], [0.29, 1.17, 26.13], [0.29, 2.82, 23.36], [0.28, 1.17, 20.56], [1.78, 3.7, 31.8], [1.78, 5.36, 28.95], [1.78, 3.69, 26.13], [1.79, 5.36, 23.35], [1.77, 3.68, 20.59]], "relaxed_positions_A": [[-2.46, 8.81, 6.6], [2.46, 6.3, 6.6], [-0.22, 10.09, 6.6], [0.22, 5.03, 6.6], [1.79, 4.94, 8.86], [-1.79, 10.19, 8.85], [-0.44, 13.97, 8.85], [0.45, 1.16, 8.85], [-2.62, 8.74, 11.07], [2.62, 6.38, 11.07], [-0.38, 10.17, 11.07], [0.38, 4.96, 11.07], [1.9, 4.97, 13.26], [-1.9, 10.18, 13.26], [-0.35, 13.94, 13.28], [0.35, 1.17, 13.27], [-2.64, 8.75, 15.51], [2.64, 6.38, 15.54], [-0.42, 10.2, 15.51], [0.43, 4.93, 15.48], [1.95, 5.05, 17.92], [-1.97, 10.14, 17.82], [-0.24, 13.9, 17.75], [0.29, 1.22, 17.68], [2.02, 8.81, 6.6], [-2.02, 6.3, 6.6], [-0.22, 2.52, 6.6], [0.22, 12.6, 6.6], [-2.69, 4.94, 8.86], [2.69, 10.19, 8.85], [-0.44, 6.41, 8.85], [0.45, 8.72, 8.85], [1.86, 8.74, 11.07], [-1.86, 6.38, 11.07], [-0.38, 2.6, 11.07], [0.38, 12.53, 11.07], [-2.58, 4.95, 13.26], [2.59, 10.16, 13.26], [-0.34, 6.39, 13.27], [0.34, 8.75, 13.27], [1.82, 8.73, 15.5], [-1.82, 6.4, 15.48], [-0.42, 2.61, 15.47], [0.4, 12.52, 15.49], [-2.5, 4.95, 17.7], [2.55, 10.09, 17.81], [-0.29, 6.35, 17.68], [0.27, 8.79, 17.74], [0.28, 11.28, 31.88], [0.29, 12.94, 29.02], [0.29, 11.27, 26.2], [0.29, 12.94, 23.42], [0.29, 11.27, 20.77], [-2.7, 6.24, 31.88], [-2.7, 7.9, 29.02], [-2.7, 6.23, 26.2], [-2.69, 7.87, 23.38], [-2.71, 6.24, 20.18], [-1.21, 8.76, 31.88], [-1.21, 10.42, 29.02], [-1.21, 8.75, 26.2], [-1.21, 10.39, 23.45], [-1.23, 8.74, 20.3], [1.78, 8.76, 31.88], [1.78, 10.42, 29.02], [1.78, 8.75, 26.2], [1.79, 10.39, 23.41], [1.79, 8.74, 20.3], [-1.21, 3.71, 31.88], [-1.21, 5.37, 29.02], [-1.21, 3.71, 26.2], [-1.21, 5.36, 23.36], [-1.22, 3.7, 20.61], [0.28, 6.24, 31.88], [0.29, 7.9, 29.02], [0.29, 6.23, 26.2], [0.28, 7.88, 23.33], [0.28, 6.23, 20.53], [3.27, 6.24, 31.88], [3.28, 7.9, 29.02], [3.28, 6.23, 26.2], [3.27, 7.88, 23.39], [3.26, 6.23, 20.47], [0.28, 1.19, 31.88], [0.29, 2.85, 29.02], [0.29, 1.18, 26.2], [0.29, 2.83, 23.43], [0.29, 1.15, 20.61], [1.78, 3.71, 31.88], [1.78, 5.37, 29.02], [1.78, 3.71, 26.2], [1.78, 5.37, 23.41], [1.77, 3.69, 20.66]], "largest_force_eV_per_A": 0.032}, "run_times": ["structure search with the learned potential PET-MAD and D3 (93 atoms): 71 s on 16 vCPUs (Intel Xeon).", "r²SCAN+rVV10 relaxation of a slab in our DFT code, 3 runs (45 to 93 atoms): 34 to 167 s each on 16 vCPUs (AMD EPYC).", "r²SCAN+rVV10 single point of a slab in our DFT code, 3 runs (45 to 93 atoms): 65 to 225 s each on 16 vCPUs (AMD EPYC, Intel Xeon)."]}